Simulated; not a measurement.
{"formula": "Fe(SO4)2", "space_group": "P1", "property": "relaxed structure and formation energy", "method": {"name": "r²SCAN+U (U = 2.5 eV on Fe)", "program": "dft", "known_error": "On oxides and halides with a U in our tests, it missed measured formation enthalpies by 0.03 eV per atom and volumes by 1% on average. Its competing phases and elements may have used any of our builds. Put on one zero, their energies agreed within 0.13 meV per atom in nine of ten, but about one magnetic run in fifty ended in another state."}, "notes": ["A learned potential took the relaxation's first steps, and DFT finished it. No distortion of lower symmetry was looked for, except any that an order of spins or orbitals brings, so the crystal may be unstable against one.", "The hull is built from a list of measured and predicted phases of these elements, in the same method. Most of those were relaxed by a learned potential and then loosely by DFT, which in a few left the potential's cell as it was.", "The energies of the metals with a U, and of O₂, F₂ and Cl₂, each have a shift that is fitted to measured formation enthalpies.", "A label such as Fe1 counts that element's sites, in the structure's order.", "The formation energy is relative to Fe's fitted energy, orthorhombic S₈ and O₂'s fitted energy.", "In our tests on oxides, the gap in r²SCAN with a U missed measured ones by 0.5 eV on average, and was about as often too wide as too narrow.", "r²SCAN+U can choose the wrong magnetic order, or give one to a crystal that really has none."], "caution": "Some of these results are doubtful; see the notes after them.", "values": {"formation_energy_eV_per_atom": -1.361, "energy_above_hull_meV_per_atom": 102, "band_gap_eV": 0.14, "gap_is_direct": false, "least_direct_gap_eV": 0.17, "density_g_per_cm3": 2.82, "volume_Å3_per_atom": 13.26, "magnetic_order": "ferrimagnetic", "kind_of_order_is_decided_in_this_method": true, "net_moment_μB_per_formula_unit": 0.67, "dimensions_of_bonding": 3, "is_polar": true, "nearest_neighbours_Å": {"S–O": 1.43, "Fe–O": 1.93}, "neighbours": {"Fe1 and Fe2": "6 O at 1.98 to 2.05 Å [FeO₆ octahedron, angles 82 to 102°]", "Fe3": "6 O at 1.93 to 2.03 Å [FeO₆ octahedron]", "S1, S2, S3, S4, S5 and S6": "4 O at 1.43 to 1.51 Å", "O1, O2, O3, O4, O5, O7, O8, O10, O12, O13, O14, O15, O18, O19, O21, O22, O23 and O24": "1 S at 1.46 to 1.51 Å and 1 Fe at 1.93 to 2.05 Å (S–O–Fe 133 to 157°)", "O6, O9, O11, O16, O17 and O20": "1 S at 1.43 to 1.48 Å"}, "lowest_mixture_of_other_formulas": [{"formula": "Fe2(SO4)3", "space_group": "R-3", "share_of_atoms": 0.773, "formation_energy_eV_per_atom": -1.604, "structure_is_from": "the Materials Project"}, {"formula": "SO3", "space_group": "P2_1/c", "share_of_atoms": 0.182, "formation_energy_eV_per_atom": -1.228, "structure_is_from": "the Materials Project"}, {"formula": "O2", "share_of_atoms": 0.045}], "energy_above_that_mixture_meV_per_atom": 102}, "structure": {"cell": {"a": 8.152, "b": 8.182, "c": 8.839, "alpha": 90.31, "beta": 117, "gamma": 119.34}, "sites": [["Fe", "1a", 0, 0, 0], ["Fe", "1a", 0.0045, 0.4941, 0.5173], ["Fe", "1a", 0.4075, 0.1999, 0.611], ["S", "1a", 0.198, 0.8017, 0.312], ["S", "1a", 0.2196, 0.8918, 0.8165], ["S", "1a", 0.4971, 0.6071, 0.8064], ["S", "1a", 0.5027, 0.3881, 0.3182], ["S", "1a", 0.9208, 0.3131, 0.8201], ["S", "1a", 0.9243, 0.1046, 0.3252], ["O", "1a", 0.0115, 0.3167, 0.3678], ["O", "1a", 0.0346, 0.6736, 0.3575], ["O", "1a", 0.0439, 0.7043, 0.6721], ["O", "1a", 0.084, 0.8296, 0.1412], ["O", "1a", 0.0867, 0.0705, 0.4692], ["O", "1a", 0.0948, 0.463, 0.9859], ["O", "1a", 0.1092, 0.9785, 0.8422], ["O", "1a", 0.307, 0.2338, 0.1517], ["O", "1a", 0.3288, 0.7257, 0.3124], ["O", "1a", 0.3426, 0.6378, 0.6573], ["O", "1a", 0.3487, 0.8629, 0.9797], ["O", "1a", 0.3726, 0.028, 0.7619], ["O", "1a", 0.377, 0.9944, 0.4526], ["O", "1a", 0.4302, 0.4006, 0.7675], ["O", "1a", 0.443, 0.3707, 0.4589], ["O", "1a", 0.4843, 0.6465, 0.9626], ["O", "1a", 0.5745, 0.5829, 0.3034], ["O", "1a", 0.6776, 0.3479, 0.3726], ["O", "1a", 0.7192, 0.7362, 0.8361], ["O", "1a", 0.7209, 0.9858, 0.3212], ["O", "1a", 0.7239, 0.3262, 0.7523], ["O", "1a", 0.8531, 0.1119, 0.8348], ["O", "1a", 0.9065, 0.0501, 0.1564], ["O", "1a", 0.9816, 0.3335, 0.682]], "relaxed_in": "r²SCAN+U (U = 2.5 eV on Fe)", "before_relaxation": {"source": "a calculated one from the Alexandria database", "space_group": "R3", "cell": {"a": 8.445, "c": 22.766}, "sites": [["Fe", "3a", 0, 0, 0], ["Fe", "3a", 0, 0, 0.2047], ["Fe", "3a", 0, 0, 0.5032], ["S", "9b", 0.0027, 0.7123, 0.6044], ["S", "9b", 0.009, 0.296, 0.1051], ["O", "9b", 0.0196, 0.2063, 0.0501], ["O", "9b", 0.0203, 0.8219, 0.9451], ["O", "9b", 0.0665, 0.845, 0.2543], ["O", "9b", 0.0729, 0.8501, 0.5554], ["O", "9b", 0.1484, 0.6833, 0.3241], ["O", "9b", 0.1496, 0.4426, 0.4324], ["O", "9b", 0.1766, 0.4492, 0.8201], ["O", "9b", 0.2013, 0.4418, 0.1194]]}}, "notes_on_the_results": {"notes": ["The crystal's relaxation began in space group R3 with 33 atoms in the primitive cell, and didn't keep that symmetry.", "Through its 6 O, each Fe shares corners with 6 S. Through its 4 O, each S shares corners with 3 Fe.", "No other structure of this formula was found to lie lower.", "The starting structure's symmetry leaves electrons in a partly filled degenerate level, so strains that split it were tried too, and led to this state.", "Occupations of the d shells' natural orbitals, out of 1 for each spin, with U = 2.5 eV on Fe: Fe1, majority 0.99 × 5 and minority 0.20 × 2, 0.10 × 2, 0.09; Fe3, majority 0.99 × 3, 0.97, 0.94 and minority 0.26, 0.22, 0.13, 0.10, 0.09; Fe2, majority 0.99 × 5 and minority 0.22 × 2, 0.11, 0.08 × 2.", "The electrons with a U may settle in several states, and this is the lowest that a search found in this cell.", "The band gap is indirect, from a point near k = (−0.44, 0.19, 0.69) to a point near k = (−0.31, 0.11, 0.13). Both edges of the gap belong to the majority spin. The least direct gap within one spin lies at the zone-boundary point k = (−0.5, 0.5, 0.5). Here k is in the reciprocal axes of the conventional cell."]}, "run_times": {"relaxation_and_ground_state": ["The learned potential PET-OMat, first guess at the structure, which DFT may not use (33 atoms): 13 s on 4 vCPUs (AMD EPYC).", "r²SCAN+U single point, 47 runs (spin-polarised): from 8 s (33 atoms, 25 k-points) to 3.9 min (66 atoms, 108 k-points) on 16 vCPUs, summing to 31 min.", "r²SCAN+U search for the lowest filling of the orbitals, 3 runs (33 atoms, spin-polarised, light settings): from 54 s to 3.9 min (both of those: 8 k-points) on 4 vCPUs (AMD EPYC), summing to 7.3 min.", "r²SCAN+U relaxation, 10 runs (spin-polarised): from 59 s (33 atoms, 98 k-points, 6 steps) to 15 min (66 atoms, 60 k-points, 13 steps) on 16 vCPUs, summing to 42 min.", "r²SCAN+U single point (33 atoms, 50 k-points, light settings): 25 s on 16 vCPUs (AMD EPYC).", "r²SCAN+U single point with band energies, 3 runs (33 atoms, 108 k-points, spin-polarised): from 65 s (bands at 15 k-points) to 3.5 min (bands at 200 k-points) on 16 vCPUs (AMD EPYC), summing to 6.5 min.", "Together these used 22 vCPU-hours."]}}